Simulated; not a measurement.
{"formula": "C16H8S4Se4", "space_group": "P-1", "property": "electric field gradients and quadrupole couplings", "method": {"name": "r²SCAN+rVV10", "program": "dft", "known_error": "In our tests on 74 crystals, 83 quadrupole couplings of various elements lay typically 10% from the measured ones, and within 25% four times in five, though small ones can be far off."}, "notes": ["The gradients are for atoms at rest. Vzz is the tensor's principal value of largest size. A coupling is the size of eQVzz/h, for the isotope's tabulated quadrupole moment Q (Stone, IAEA, INDC(NDS)-0833, 2021). A site's number counts its element's sites in the structure's order.", "Our tests had no ²H. Where water or a CH₃, NH₃ or NH₄ group turns, a measured coupling is an average, and can be far smaller.", "The remaining notes are on the crystal's structure and ground state.", "In a crystal of molecules, the gap in r²SCAN+rVV10 was typically 35 to 45% narrower than by G₀W₀ in our tests."], "caution": "Some of these results are doubtful; see the notes after them.", "values": {"sites": {"C1": {"Vzz_1e21_V_per_m2": 2.39, "asymmetry": 0.26}, "C2": {"Vzz_1e21_V_per_m2": 2.36, "asymmetry": 0.19}, "C3": {"Vzz_1e21_V_per_m2": 1.82, "asymmetry": 0.65}, "C4": {"Vzz_1e21_V_per_m2": 1.95, "asymmetry": 0.65}, "C5": {"Vzz_1e21_V_per_m2": 2.3, "asymmetry": 0.23}, "C6": {"Vzz_1e21_V_per_m2": 2.01, "asymmetry": 0.48}, "C7": {"Vzz_1e21_V_per_m2": 1.87, "asymmetry": 0.27}, "C8": {"Vzz_1e21_V_per_m2": 1.86, "asymmetry": 0.85}, "H1": {"Vzz_1e21_V_per_m2": 2.9, "asymmetry": 0.06, "isotope": "2H", "quadrupole_coupling_size_MHz": 0.2, "highest_NQR_line_MHz": 0.153}, "H2": {"Vzz_1e21_V_per_m2": 2.89, "asymmetry": 0.06, "isotope": "2H", "quadrupole_coupling_size_MHz": 0.2, "highest_NQR_line_MHz": 0.153}, "H3": {"Vzz_1e21_V_per_m2": 2.93, "asymmetry": 0.06, "isotope": "2H", "quadrupole_coupling_size_MHz": 0.202, "highest_NQR_line_MHz": 0.155}, "H4": {"Vzz_1e21_V_per_m2": 2.9, "asymmetry": 0.06, "isotope": "2H", "quadrupole_coupling_size_MHz": 0.201, "highest_NQR_line_MHz": 0.153}, "Se1": {"Vzz_1e21_V_per_m2": -62.0, "asymmetry": 0.49}, "Se2": {"Vzz_1e21_V_per_m2": -64.7, "asymmetry": 0.48}, "S1": {"Vzz_1e21_V_per_m2": 16.8, "asymmetry": 0.49, "Vzz_axis": "at 43° to its shortest bond (to C)", "isotope": "33S", "quadrupole_coupling_size_MHz": 28.2, "highest_NQR_line_MHz": 14.6}, "S2": {"Vzz_1e21_V_per_m2": 17.1, "asymmetry": 0.56, "Vzz_axis": "at 43° to its shortest bond (to C)", "isotope": "33S", "quadrupole_coupling_size_MHz": 28.8, "highest_NQR_line_MHz": 15.1}}}, "structure": {"cell": {"a": 6.21, "b": 7.888, "c": 9.637, "alpha": 97.35, "beta": 93.7, "gamma": 91.36}, "sites": [["C", "2i", 0.0329, 0.283, 0.0586], ["C", "2i", 0.0332, 0.2142, 0.9158], ["C", "2i", 0.1603, 0.7687, 0.1578], ["C", "2i", 0.1611, 0.648, 0.9078], ["C", "2i", 0.2483, 0.2087, 0.3975], ["C", "2i", 0.3421, 0.0586, 0.3501], ["C", "2i", 0.3723, 0.3547, 0.3758], ["C", "2i", 0.4404, 0.6861, 0.6875], ["H", "2i", 0.0932, 0.213, 0.4427], ["H", "2i", 0.1696, 0.2824, 0.1339], ["H", "2i", 0.1699, 0.1535, 0.8688], ["H", "2i", 0.324, 0.4853, 0.4018], ["Se", "2i", 0.2266, 0.5292, 0.7322], ["Se", "2i", 0.2313, 0.8329, 0.3529], ["S", "2i", 0.343, 0.6663, 0.0521], ["S", "2i", 0.413, 0.9042, 0.7169]], "relaxed_in": "r²SCAN+rVV10", "starting_structure": "a measured one from the Crystallography Open Database"}, "ground_state": {"method": "r²SCAN+rVV10", "program": "dft", "energy_above_hull_meV_per_atom": 318, "magnetic_order": "none"}, "notes_on_the_results": {"notes": ["By Löwdin's projections, S1's p orbital along the axis of Vzz holds 0.95 electrons, and the two across it 1.49 each on average; S2's p orbital along the axis of Vzz holds 0.95 electrons, and the two across it 1.50 each on average. These counts move charge from anions to cations, so they compare only between sites with like neighbours, and to about 0.03 electron. In our tests such counts followed large changes of a gradient, but not always those of about 10%.", "Where the asymmetry is near 1, Vzz's sign and axis say little."]}, "run_times": {"this_property": ["r²SCAN+rVV10 single point with electric field gradients (32 atoms, 90 k-points): 16 s on 16 vCPUs (AMD EPYC).", "r²SCAN+rVV10 single point (32 atoms, 90 k-points): 26 s on 16 vCPUs (AMD EPYC).", "Together these used 11 vCPU-minutes."]}}